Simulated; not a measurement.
{"step": "CH3C(CH3)OH* → CH3C(CH2)OH* + H*", "face": "Mo(110)", "about": "Part of a network of reactions for the thermal atomic layer deposition of Mo on itself. The slab was cut from the crystal at rev-vdW-DF2's lattice (a = 3.149 Å), and is 6.7 Å thick, with its lowest 50% of atoms held. In rev-vdW-DF2's tests of this slab with Cl, CO and an adatom, a finer k-mesh than the energies' moved an energy of adsorption by up to 0.03 eV (1.5%), a wider cell (where the site was the same) by 0.02 eV (0.8%), and more held layers by 0.02 eV (0.9%), where the percentages are of those energies' mean size. ", "method": "Plane-wave PAW DFT in our DFT code. rev-vdW-DF2 made the structures and vibrations, from starts that learned potentials proposed, and r²SCAN+rVV10, optB88-vdW and RPBE are single points on those structures. optB88-vdW is close kin to rev-vdW-DF2, so their agreement shows little, and RPBE has no dispersion, so it binds large fragments too weakly. A star marks what is adsorbed. Each fragment is alone in its cell on a clean face, where a film that grows is crowded and rough. Energies are electronic, with no zero-point energy unless they say so. The slab is Mo64, with its lowest 32 atoms held, in a cell of 1.12 nm² by 25 Å, with a dipole correction. Its k-mesh is 2×2 shifted for structures and 3×3 for energies, which are extrapolated from a Gaussian smearing of 0.2 eV. Each energy had a search for lower electronic states. rev-vdW-DF2's also tested for a magnet, and the other methods have spin only where it found one. Wavenumbers are with the slab held still, so by the reduced mass the stretch of a bond to one of its atoms is too low, by up to about half where that atom is much the lighter. Reactants and products are each at their lowest found, and apart, from runs that aren't among those timed here. Atoms count as bonded within 1.22 times the sum of their covalent radii plus 0.1 Å, and hollows of different stacking aren't told apart.", "search": "The learned potential PET-MAD began 18 scans and 40 guesses with the bonds half made, and refined the lowest, which it also tried at 24 other places. Another learned potential climbed from 32 copies of the lowest tops. DFT tried 4 of the lowest paths, and a lower one may exist. Moves between sites and conformers are taken to be faster than the step. One calculator jumped between all these structures, which is the likely cause of any warning on its trajectory's energy.", "known_errors": ["Against 15 barriers of small molecules on Ru, Rh, Ir and NiAl, derived from measurements (three are those of functionals that match molecular beams, one of them RPBE), the mean absolute error was 0.41 eV (46% of the mean size) in rev-vdW-DF2, 0.50 (55%) in r²SCAN+rVV10, 0.35 (39%) in optB88-vdW and 0.16 (18%) in RPBE. On average rev-vdW-DF2 put the 7 from the gas 0.56 eV (77%) too low, the 5 splittings on the surface 0.29 eV (31%) too low and the 3 recombinations 0.28 eV (22%) too high. In rev-vdW-DF2, 29 differences between them of over 0.2 eV (0.87 on average) were 58% off, and 86% had the right sign. So rev-vdW-DF2 missed our pass mark (0.2 eV and 25%, with differences under 50% off and 85% right in sign). RPBE met it. Trends between faces are barely tested. No measured case had a halogen, a precursor or a large ligand, or was on Mo or a silicide.", "A random 162 steps were searched again on PET-MAD alone, about three times as hard and from another seed. In rev-vdW-DF2 its top was over 0.1 eV lower (about 14% of a typical barrier) in 24, and that much higher in 11. Only 10 of the lower ones were converged saddles that lead to the products, and those were at most 0.5 eV lower.", "As a test of the program alone, VASP made r²SCAN+rVV10 single points on the same structures for 1099 steps of smaller fragments without spin. Its barriers differed from our DFT code's by a mean 0.004 eV (0.6% of their mean size), and by at most 0.03."], "outcome": "The top is a saddle that was converged on DFT's forces, with a negative curvature along its mode. DFT relaxations from its two sides gave the structures before and after it. Those could stop at 0.05 eV/Å, so either may be a shelf and no true minimum.", "top_above_the_reactants_eV": {"rev-vdW-DF2": 0.33, "r²SCAN+rVV10": 0.33, "optB88-vdW": 0.45, "RPBE": 0.39, "range": "0.12 eV, 32% of their mean size (0.12 eV without RPBE)"}, "reaction_energy_eV": {"rev-vdW-DF2": -0.86, "r²SCAN+rVV10": -0.94, "optB88-vdW": -0.73, "RPBE": -0.77, "range": "0.21 eV, 25% of their mean size (0.21 eV without RPBE)", "signs": "agree"}, "rates": {"about": "By transition-state theory, at kT/h over the highest in free energy of the top and the two sides, with no tunnelling, diffusion or count of equivalent paths. Where two fragments meet, a constant is per site, and is to be multiplied by both coverages. The adsorbate's atoms vibrate harmonically on a rigid slab, with imaginary modes and those under 50 cm⁻¹ raised to that, which understates the entropy of what is loosely bound.", "°C": [200, 300, 400], "forward": {"rev-vdW-DF2_zero_point_change_to_the_top_eV": -0.14, "rev-vdW-DF2_prefactor_over_the_top_at_300_°C_per_s": "7.5e+12", "log10_rate_constant_per_s": {"rev-vdW-DF2": [10.8, 11.2, 11.5], "r²SCAN+rVV10": [10.8, 11.2, 11.5], "optB88-vdW": [9.5, 10.1, 10.6], "RPBE": [10.2, 10.7, 11.1], "range": [1.3, 1.1, 0.9], "range_without_RPBE": [1.3, 1.1, 0.9]}}, "backward": {"rev-vdW-DF2_zero_point_change_to_the_top_eV": 0.01, "rev-vdW-DF2_prefactor_over_the_top_at_300_°C_per_s": "2.8e+13", "log10_rate_constant_per_s": {"rev-vdW-DF2": [0.7, 3.0, 4.6], "r²SCAN+rVV10": [-0.2, 2.3, 4.0], "optB88-vdW": [0.7, 3.0, 4.6], "RPBE": [1.0, 3.2, 4.8], "range": [1.2, 0.9, 0.8], "range_without_RPBE": [0.9, 0.7, 0.6]}}}, "in_rev-vdW-DF2": {"apart": {"CH3C(CH3)OH*": "C to 1 Mo; O to 2 Mo", "CH3C(CH2)OH*": "C to 3 Mo; H to 1 Mo; C to 1 Mo; O to 1 Mo", "H*": "H to 3 Mo"}, "along_the_path": {"before": {"eV_against_the_top_on_the_structures_mesh": -0.2, "parting_C6–H9_Å": 1.15, "bonded": "C to 1 Mo (×2); H to 1 Mo (×2); C to 2 Mo; O to 1 Mo"}, "top": {"eV_against_the_top_on_the_structures_mesh": 0.0, "parting_C6–H9_Å": 1.52, "bonded": "C to 1 Mo (×2); H to 1 Mo; O to 1 Mo"}, "after": {"eV_against_the_top_on_the_structures_mesh": -0.4, "parting_C6–H9_Å": 2.35, "bonded": "C to 1 Mo (×2); H to 1 Mo; C to 2 Mo; H to 3 Mo; O to 1 Mo"}}, "at_the_top": {"bonds_to_the_slab_Å": {"C5–Mo(s)": [2.31], "C6–Mo(s)": [2.38], "H9–Mo(s)": [1.84], "O10–Mo(s)": [2.25]}, "own_bonds_Å": {"C1–C5": 1.51, "C5–C6": 1.45, "C5–O10": 1.47}, "bader_charge_e": -0.57, "bader_charges_e": {"C1": -0.0, "C5": 0.16, "C6": -0.13, "O10": -1.07}, "work_function_eV": {"clean": 4.84, "with_it": 3.96}, "d_band_centre_of_the_bonded_atoms_when_clean_eV": -0.21, "largest_move_of_a_slab_atom_Å": 0.14, "wavenumbers_cm-1": "905i 79 97 127 188 261 278 338 402 415 417 437 546 730 824 933 976 1008 1048 1087 1155 1288 1346 1362 1400 1471 1608 2657 2919 2980 3028 3055 3523", "structure_Å": "C1 0.00 0.00 2.79; H2 1.04 0.33 2.92; H3 -0.56 0.79 2.21; H4 -0.51 -0.01 3.77; C5 -0.05 -1.37 2.16; C6 0.99 -2.32 2.50; H7 0.68 -3.31 2.86; H8 1.83 -1.91 3.07; H9 1.92 -2.82 1.40; O10 -1.43 -1.87 2.27; H11 -1.43 -2.78 2.63; Mo(s) 0.88 -1.99 0.14; Mo(s) -1.89 -2.02 0.08"}}, "run_times": ["a search for a fragment's poses with the learned potential PET-MAD (75 atoms): 401 s on 16 vCPUs (AMD EPYC).", "a search for a step's saddles with the learned potential PET-MAD (75 atoms): 655 s on 16 vCPUs (AMD EPYC).", "rev-vdW-DF2 search for a saddle and its ends in our DFT code, with the learned potential PET-MAD choosing the steps, 2 runs (75 atoms): 424 to 1,006 s each on 16 vCPUs (AMD EPYC).", "rev-vdW-DF2 relaxation of a slab in our DFT code (64 atoms): 29 s on 16 vCPUs (AMD EPYC).", "rev-vdW-DF2 single point on a slab in our DFT code, with a search for lower electronic states, 3 runs (64 to 75 atoms): 20 to 403 s each on 16 vCPUs (AMD EPYC).", "r²SCAN+rVV10 single point on a slab in our DFT code, with a search for lower electronic states, 2 runs (64 to 75 atoms): 166 to 202 s each on 16 vCPUs (AMD EPYC).", "optB88-vdW single point on a slab in our DFT code, with a search for lower electronic states, 2 runs (64 to 75 atoms): 41 to 73 s each on 16 vCPUs (AMD EPYC).", "RPBE single point on a slab in our DFT code, with a search for lower electronic states, 2 runs (64 to 75 atoms): 45 to 68 s each on 16 vCPUs (AMD EPYC).", "searches for saddles and their ends with a learned potential, and not DFT (75 atoms): 20 s on one shared H100.", "rev-vdW-DF2 force constants of an adsorbate by finite differences in our DFT code, 2 runs (75 atoms): 562 to 847 s each on 16 vCPUs (AMD EPYC)."]}